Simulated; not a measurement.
{"title": "Hydrogen abstraction by a radical, on α-cristobalite SiO₂(101) with 4.9 single silanols per nm²: first SiH(NMe₂)₃ binds at O–H and loses NMe₂ as HNMe₂; and in this step the radical H takes a hydrogen from the grafted group's NMe₂", "sort": "hydrogen abstraction by a radical", "process": "Steps of this sort occur in a plasma's half-cycle of atomic layer deposition. These molecules and this surface are one of many combinations that were calculated for comparison, and need not be a working process.", "equation": "O–SiH(NMe₂)₂* + H → O–SiH(NMe₂)(NMeCH₂)* + H₂", "notation": "A star marks what is bound to the surface. The atoms before a grafted atom count the surface's hydrogens that its ligands have taken, and it may be bonded to more. NMe₂ is dimethylamido.", "surface": "α-cristobalite SiO₂(101) with 4.9 single silanols per nm², carrying the product of O–H* + SiH(NMe₂)₃ → O–SiH(NMe₂)₂* + HNMe₂. Its Si atom is bonded to one O of the face's own", "molecules": ["SiH(NMe₂)₃, tris(dimethylamino)silane (3DMAS)", "H, hydrogen atom"], "series": [{"series": "on several surfaces: first SiH(NMe₂)₃ binds at X–H and loses NMe₂ as HNMe₂; and in this step the radical H takes a hydrogen from the grafted group's NMe₂", "what_changes": "the surface", "here": "α-cristobalite SiO₂(101) with 4.9 single silanols per nm²"}, {"series": "on α-cristobalite SiO₂(101) with 4.9 single silanols per nm²: first a precursor of Si binds at O–H and loses NMe₂ as HNMe₂; and in this step the radical H takes a hydrogen from the grafted group's NMe₂", "what_changes": "the rest of the precursor", "here": "SiH(NMe₂)₃"}, {"series": "on α-cristobalite SiO₂(101) with 4.9 single silanols per nm²: first SiH(NMe₂)₃ binds at O–H and loses NMe₂ as HNMe₂; and in this step the radical R takes a hydrogen from the grafted group's NMe₂", "what_changes": "the radical R", "here": "H"}], "method": {"slab": "The slab was cut from the bulk crystal, with two sheets of tetrahedra. Its lowest layers are held at the bulk's places, and their cut bonds are capped with H. Its top was annealed with the learned potential PET-MAD-S 1.6, and r²SCAN+rVV10 then chose among several forms. The cell has r²SCAN+rVV10's own lattice constants. For this record DFT relaxed all but the 40 held atoms of the slab's 131 (Si₃₃C₄H₂₈N₂O₆₄), in a periodic cell of 12.86 by 12.86 Å at 99° (1.63 nm²) that is 27.5 Å high.", "dft": "Plane-wave PAW DFT in our DFT code, with a cutoff of 540 eV (around which the plane waves fade out), the Γ point alone, Gaussian smearing of 0.01 eV and a dipole correction. Each gas is one molecule in a box, at the same cutoff. Structures were converged on r²SCAN+rVV10's own forces, to 0.03 eV/Å unless a doubt says otherwise, by our optimiser, in which a learned potential only chooses the next point. Each energy is then a single point with a search for lower electronic states, magnetic ones included. The values in HSE06-D3(BJ), rev-vdW-DF2, RPBE and ωB97M-V are such single points on r²SCAN+rVV10's structures, and not those methods' own minima or saddles. RPBE has no dispersion term, so can put a state that dispersion binds, as it does a large adsorbed molecule, far too high.", "search": "The radical was set down by rule at the 2 most open sites, and the path was sought in DFT from there, with no wider search. Each saddle has a negative curvature in DFT, and was followed down on both sides. Another path, or another reaction altogether, may exist.", "clusters": "A value “on a cluster” is the slab's in ωB97M-V, plus the named method's less ωB97M-V's on CH6N, which is cut from each structure around the reacting atoms, with H on its 2 cut bonds. A gas is its own cluster. Those runs are our DFT code's, all-electron and scalar-relativistic, with the functionals in x2c-TZVPPall with added diffuse functions, and with no counterpoise correction. CCSD(T) is on restricted Hartree–Fock orbitals, with a frozen core and frozen natural orbitals, in x2c-TZVPPall, and MP2 adds the step to x2c-QZVPPall with diffuse functions, without extrapolating. Whatever the cluster leaves out, such as most of a molecule's binding by dispersion, stays the hybrid's. As a test of the cut, the change from r²SCAN+rVV10 to ωB97M-V in the reaction energy differs by 0.04 eV between cluster and slab, or 9% of that value.", "zero_point_terms": "They are harmonic, from the vibrations of 6 atoms at and around the reacting bonds, with all the others held. Each is for r²SCAN+rVV10's own states, and needn't suit a method whose value is between others.", "warnings": "The optimiser's points go through the program's interface for dynamics, which can warn of a trajectory's energy whenever the search jumps to an unrelated structure. A real change of electronic state at a given structure shows against its single point, and is then listed as a doubt."}, "known_errors": ["This sort of step hasn't been checked against measurements. Where 17 of our saddles' energies from the gas were set against experiments, mostly for small molecules on silicon and metals, r²SCAN+rVV10 was off by 0.38 eV on average (70% of their mean size), and too low in 16. On the same structures the error was 0.30 eV (55%) in rev-vdW-DF2, 0.28 eV (51%) in RPBE.", "On our structures, mostly of non-metals, VASP's single points repeated 133 of r²SCAN+rVV10's barriers to 0.008 eV on average (1% of their mean size), and 159 reaction energies to 0.012 eV (1%). A finer k-mesh moved such values by under 0.01 eV on average (under 1%), and by 0.17 eV at most.", "Energies are electronic ones, extrapolated to no smearing, with no zero-point, thermal or entropy terms and no spin–orbit coupling. They hold for this slab and coverage, and the slab's size wasn't varied for this case."], "reacting_bonds": {"site_and_mechanism": "from a CH₃ bonded to one N", "bonds_to_form": ["H132–H122"], "bonds_to_break": ["C116–H122"]}, "outcome": "One saddle was found on the path.", "values": [{"quantity": "barrier", "definition": "The energy of the saddle less that of the path's start. That minimum lies above the reactants apart in CCSD(T) on a cluster, HSE06-D3(BJ) and ωB97M-V, so there the rise from the gas is larger.", "eV": {"r²SCAN+rVV10": 0.06, "CCSD(T) on a cluster": 0.29, "HSE06-D3(BJ)": 0.13, "rev-vdW-DF2": -0.01, "RPBE": 0.0, "ωB97M-V": 0.2}, "agreement": "The slab's 4 methods with dispersion lie on both sides of zero, and span 0.21 eV.", "zero_point_term_to_add_eV": {"r²SCAN+rVV10": -0.08}}, {"quantity": "saddle's energy from the gas", "definition": "The energy of the saddle less that of the reactants apart. It's negative where the saddle lies below the gas's level.", "eV": {"r²SCAN+rVV10": 0.01, "CCSD(T) on a cluster": 0.36, "HSE06-D3(BJ)": 0.17, "rev-vdW-DF2": -0.07, "RPBE": 0.08, "ωB97M-V": 0.31}, "agreement": "The slab's 4 methods with dispersion disagree on the sign, and span 0.38 eV.", "zero_point_term_to_add_eV": {"r²SCAN+rVV10": -0.07}}, {"quantity": "reverse barrier", "definition": "The energy of the saddle less that of the path's end.", "eV": {"r²SCAN+rVV10": 0.5, "CCSD(T) on a cluster": 0.74, "HSE06-D3(BJ)": 0.51, "rev-vdW-DF2": 0.47, "RPBE": 0.56, "ωB97M-V": 0.7}, "agreement": "The slab's 4 methods with dispersion span 0.23 eV, or 46% of r²SCAN+rVV10's value.", "zero_point_term_to_add_eV": {"r²SCAN+rVV10": -0.02}}, {"quantity": "largest rise", "definition": "Each method's own largest rise from one state to a later one, between the reactants and the products, among the states that it calculated. In r²SCAN+rVV10 it's from the path's start to the saddle.", "eV": {"r²SCAN+rVV10": 0.06, "CCSD(T) on a cluster": 0.36, "HSE06-D3(BJ)": 0.17, "rev-vdW-DF2": 0.04, "RPBE": 0.08, "ωB97M-V": 0.31}, "agreement": "The slab's 4 methods with dispersion span 0.27 eV.", "zero_point_term_to_add_eV": {"r²SCAN+rVV10": -0.08}}, {"quantity": "adsorption energy", "definition": "The energy of the path's start less that of the reactants apart. It's negative where the gas binds, before it reacts. That state is only where the aimed path led, and no other place was searched.", "eV": {"r²SCAN+rVV10": -0.06, "CCSD(T) on a cluster": 0.07, "HSE06-D3(BJ)": 0.04, "rev-vdW-DF2": -0.07, "RPBE": 0.08, "ωB97M-V": 0.11}, "agreement": "The slab's 4 methods with dispersion disagree on the sign, and span 0.18 eV. RPBE, without dispersion, has the opposite sign to r²SCAN+rVV10. CCSD(T) on a cluster has the opposite sign to r²SCAN+rVV10.", "zero_point_term_to_add_eV": {"r²SCAN+rVV10": 0.01}}, {"quantity": "reaction energy", "definition": "The energy of the products apart less that of the reactants apart. It's negative where the step releases energy. The surface after was relaxed from this path's end, and may not be in its lowest form.", "eV": {"r²SCAN+rVV10": -0.45, "CCSD(T) on a cluster": -0.34, "HSE06-D3(BJ)": -0.29, "rev-vdW-DF2": -0.5, "RPBE": -0.5, "ωB97M-V": -0.34}, "agreement": "The slab's 4 methods with dispersion agree on the sign, and span 0.21 eV, or 47% of r²SCAN+rVV10's value. RPBE, without dispersion, has the same sign as r²SCAN+rVV10.", "zero_point_term_to_add_eV": {"r²SCAN+rVV10": -0.11}}, {"quantity": "reaction energy to the lowest product found", "definition": "The same equation's energy, to the lowest product of a separate search over sites and conformers, which a learned potential proposed and DFT relaxed. No path to that product was calculated. This case's series take this value. Its route or site, before it relaxed: from a CH₃ bonded to one N. In it C116 is bonded to H121, H120 and N115.", "eV": {"r²SCAN+rVV10": -0.63, "HSE06-D3(BJ)": -0.48, "rev-vdW-DF2": -0.73, "RPBE": -0.73, "ωB97M-V": -0.5}, "agreement": "The slab's 4 methods with dispersion agree on the sign, and span 0.25 eV, or 40% of r²SCAN+rVV10's value. RPBE, without dispersion, has the same sign as r²SCAN+rVV10."}, {"quantity": "reaction energy before anything leaves", "definition": "The energy of the path's end less that of the reactants apart.", "eV": {"r²SCAN+rVV10": -0.49, "CCSD(T) on a cluster": -0.38, "HSE06-D3(BJ)": -0.34, "rev-vdW-DF2": -0.54, "RPBE": -0.48, "ωB97M-V": -0.39}, "agreement": "The slab's 4 methods with dispersion agree on the sign, and span 0.20 eV, or 41% of r²SCAN+rVV10's value. RPBE, without dispersion, has the same sign as r²SCAN+rVV10.", "zero_point_term_to_add_eV": {"r²SCAN+rVV10": -0.04}}, {"quantity": "desorption energy of what leaves", "definition": "The energy of the products apart less that of the path's end. It includes the surface's relaxation afterwards, and no barrier to it was searched for.", "eV": {"r²SCAN+rVV10": 0.04, "CCSD(T) on a cluster": 0.04, "HSE06-D3(BJ)": 0.05, "rev-vdW-DF2": 0.04, "RPBE": -0.02, "ωB97M-V": 0.04}, "agreement": "The slab's 4 methods with dispersion agree on the sign, and span 0.01 eV.", "zero_point_term_to_add_eV": {"r²SCAN+rVV10": -0.07}}], "rate_constants": {"about": "log₁₀ of rates in s⁻¹ over one saddle at one site, by harmonic transition-state theory. Each takes its method's energies, and r²SCAN+rVV10's quantum vibrations of the atoms that the zero-point terms cover, with those under 50 cm⁻¹ raised to that. The spread is that of the methods with dispersion. It isn't the whole error, since tunnelling, other paths, anharmonic motion and the other atoms' entropy are left out. None is given where a barrier is too low for the theory, or from a molecule that the method binds by under 3kT. They haven't been checked against measurements, and aren't rates of growth or etching.", "tables": [{"of": "From the gas over the saddle. It's for a free site and an ideal gas at 1 Torr, and holds while adsorbed molecules mostly desorb again. None is given where they would mostly fill the site.", "rates": [{"celsius": 100, "log10_per_second": {"r²SCAN+rVV10": null, "CCSD(T) on a cluster": 1.5, "HSE06-D3(BJ)": 4.1, "rev-vdW-DF2": null, "RPBE": 5.3, "ωB97M-V": 2.1}}, {"celsius": 200, "log10_per_second": {"r²SCAN+rVV10": null, "CCSD(T) on a cluster": 2.3, "HSE06-D3(BJ)": 4.3, "rev-vdW-DF2": null, "RPBE": 5.3, "ωB97M-V": 2.8}}, {"celsius": 300, "log10_per_second": {"r²SCAN+rVV10": null, "CCSD(T) on a cluster": 2.8, "HSE06-D3(BJ)": 4.5, "rev-vdW-DF2": null, "RPBE": 5.3, "ωB97M-V": 3.2}}, {"celsius": 400, "log10_per_second": {"r²SCAN+rVV10": null, "CCSD(T) on a cluster": 3.2, "HSE06-D3(BJ)": 4.6, "rev-vdW-DF2": null, "RPBE": 5.3, "ωB97M-V": 3.6}}]}]}, "states": {"about": "All of these are r²SCAN+rVV10's, unless a key names another method. An atom's number is its place in the cell, and a bonded neighbour is any atom within about 1.3 times the sum of the covalent radii, which at a saddle can be a mere contact. Energies count from the surface before the step, with any arriving gas far away. An imaginary wavenumber is from DFT's curvature along a direction that the optimiser's model gave, so its size is a lower limit. Stiff vibrations are the harmonic ones above 1300 cm⁻¹, of the atoms around the reacting bonds alone. Atoms' moments are Hirshfeld's. A slab's gap and edges are those of the whole thin slab at its k-points, surface states and underside included, so they aren't the material's own. Where a molecule has no bound empty level, its LUMO is a state of its box. The dipole is the whole cell's, and is positive where its positive end is on top.", "in_order": [{"state": "the surface before the step", "is": "a minimum", "lengths_Å": {"C116–H122": 1.1}, "stiff_vibrations_per_cm": [1445, 1487, 1508, 2973, 3046, 3106], "bonded_neighbours_Å": {"C116": "H121 1.09, H120 1.09, H122 1.10, N115 1.47", "H122": "C116 1.10"}, "bader_charges_e": {"C116": 0.36, "H122": -0.01}, "gap_eV": {"r²SCAN+rVV10": 4.43, "HSE06-D3(BJ)": 5.27}, "band_edges_from_the_vacuum_eV": {"r²SCAN+rVV10": {"highest_filled": -5.44, "lowest_empty": -1.01}, "HSE06-D3(BJ)": {"highest_filled": -6.13, "lowest_empty": -0.86}}, "dipole_e_Å": 0.44}, {"state": "the arriving gas", "is": "an atom of H", "bonded_neighbours_Å": {"H132": "none"}, "bader_charges_e": {"H132": 0.0}, "moments_muB": {"molecule": 1.0, "H132": 1.0}}, {"state": "the path's start", "is": "a minimum", "energy_eV": -0.06, "lengths_Å": {"H132–H122": 1.68, "C116–H122": 1.11}, "stiff_vibrations_per_cm": [1438, 1468, 1479, 2704, 3038, 3107], "bonded_neighbours_Å": {"C116": "H121 1.09, H120 1.09, H122 1.11, N115 1.46", "H122": "C116 1.11", "H132": "none"}, "bader_charges_e": {"C116": 0.35, "H122": 0.01, "H132": -0.03}, "moments_muB": {"cell": 1.0, "H132": 0.8}, "gap_eV": {"r²SCAN+rVV10": 2.34, "HSE06-D3(BJ)": 3.69}, "dipole_e_Å": 0.34}, {"state": "the saddle", "is": "a saddle", "energy_eV": 0.01, "lengths_Å": {"H132–H122": 1.02, "C116–H122": 1.28}, "angles_deg": {"C116–H122–H132": 176}, "imaginary_wavenumber_per_cm": 1058, "stiff_vibrations_per_cm": [1329, 1371, 1461, 3049, 3141], "bonded_neighbours_Å": {"C116": "H121 1.09, H120 1.09, H122 1.28, N115 1.43", "H122": "C116 1.28", "H132": "none"}, "bader_charges_e": {"C116": 0.32, "H122": 0.08, "H132": -0.12}, "moments_muB": {"cell": 1.0, "H132": 0.46, "C116": 0.28}, "gap_eV": {"r²SCAN+rVV10": 2.15, "HSE06-D3(BJ)": 2.93}, "dipole_e_Å": 0.11}, {"state": "the path's end", "is": "a minimum", "energy_eV": -0.49, "lengths_Å": {"H132–H122": 0.75, "C116–H122": 2.76}, "stiff_vibrations_per_cm": [1467, 3146, 3266, 4350], "bonded_neighbours_Å": {"C116": "H121 1.08, H120 1.08, N115 1.40", "H122": "H132 0.75", "H132": "H122 0.75"}, "bader_charges_e": {"C116": 0.32, "H122": 0.01, "H132": -0.02}, "moments_muB": {"cell": 1.0, "C116": 0.6, "N115": 0.17}, "gap_eV": {"r²SCAN+rVV10": 2.38, "HSE06-D3(BJ)": 3.11}, "dipole_e_Å": 0.22}, {"state": "the surface after the step", "is": "a minimum", "stiff_vibrations_per_cm": [1468, 3148, 3269], "bonded_neighbours_Å": {"C116": "H121 1.08, H120 1.08, N115 1.40"}, "bader_charges_e": {"C116": 0.32}, "moments_muB": {"cell": 1.0, "C116": 0.62, "N115": 0.17}, "gap_eV": {"r²SCAN+rVV10": 2.42, "HSE06-D3(BJ)": 3.12}, "band_edges_from_the_vacuum_eV": {"r²SCAN+rVV10": {"highest_filled": -4.0, "lowest_empty": -1.58}, "HSE06-D3(BJ)": {"highest_filled": -4.52, "lowest_empty": -1.39}}, "dipole_e_Å": 0.23}, {"state": "the leaving gas", "is": "a molecule of H₂", "lengths_Å": {"H132–H122": 0.74}, "stiff_vibrations_per_cm": [4431], "bonded_neighbours_Å": {"H122": "H132 0.74", "H132": "H122 0.74"}, "bader_charges_e": {"H122": 0.0, "H132": 0.0}, "homo_lumo_gap_eV": {"r²SCAN+rVV10": 10.91, "HSE06-D3(BJ)": 11.49}}]}, "structures": {"about": "Positions in Å of the reacting groups and the atoms that hold them, with the vacuum along +z. The slab is periodic in its plane, so two bonded atoms may be printed a cell apart. The minima and saddles are r²SCAN+rVV10's.", "the path's start": "N115 2.79 11.05 15.84; C116 1.92 11.57 16.88; H120 0.90 11.21 16.73; H121 1.92 12.66 16.88; H122 2.25 11.23 17.89; H132 3.20 10.62 19.13", "the saddle": "N115 2.84 11.03 15.89; C116 1.99 11.56 16.90; H120 0.98 11.14 16.87; H121 1.98 12.65 16.92; H122 2.42 11.23 18.06; H132 2.84 10.96 18.95", "the path's end": "N115 2.90 11.05 15.97; C116 2.02 11.65 16.88; H120 1.11 11.11 17.13; H121 2.10 12.71 17.04; H122 3.52 10.72 19.00; H132 4.06 10.41 19.41"}, "run_times": ["search for the lowest product with the learned potential PET-MAD and D3(BJ), 2 runs (132 to 141 atoms): 536 to 1,031 s each on 16 vCPUs (AMD EPYC).", "first guesses at the step's saddles with the learned potential PET-MAD and D3(BJ) (141 atoms): 872 s on 16 vCPUs (Intel Xeon).", "relaxations with a learned potential, and not DFT (131 atoms): 68 s on one shared H100.", "checks of the proposed structures with the learned potential PET-MAD and D3(BJ) (141 atoms): 73 s on 8 vCPUs (AMD EPYC).", "r²SCAN+rVV10 relaxation in our DFT code, with the learned potential PET-MAD choosing the steps, 11 runs (112 to 131 atoms): 32 to 559 s each on 16 vCPUs (AMD EPYC).", "r²SCAN+rVV10 single point in our DFT code, with a search for lower electronic states, 14 runs (112 to 132 atoms): 43 to 148 s each on 16 vCPUs (AMD EPYC, Intel Xeon).", "r²SCAN+rVV10 relaxation of a molecule in our DFT code, with the learned potential PET-MAD choosing the steps, 3 runs (1 to 29 atoms): 20 to 43 s each on 8 vCPUs (AMD EPYC).", "r²SCAN+rVV10 single point of a molecule in our DFT code, with a search for lower electronic states, 3 runs (1 to 29 atoms): 18 to 45 s each on 8 vCPUs (AMD EPYC).", "r²SCAN+rVV10 search for saddles and their ends in our DFT code, with the learned potential PET-MAD choosing the steps (132 atoms): 973 s on 16 vCPUs (AMD EPYC).", "rev-vdW-DF2 single point in our DFT code, with a search for lower electronic states, 2 runs (130 to 131 atoms): 38 to 84 s each on 16 vCPUs (AMD EPYC).", "RPBE single point in our DFT code, with a search for lower electronic states, 2 runs (130 to 131 atoms): 29 to 49 s each on 16 vCPUs (AMD EPYC).", "HSE06-D3(BJ) single point in our DFT code, with a search for lower electronic states, 2 runs (130 to 131 atoms): 14 to 17 s each on one H200.", "ωB97M-V single point in our DFT code, with a search for lower electronic states, 2 runs (130 to 131 atoms): 30 s each on one H200.", "rev-vdW-DF2 single point of a molecule in our DFT code, with a search for lower electronic states, 2 runs (1 to 2 atoms): 12 to 17 s each on 8 vCPUs (AMD EPYC).", "RPBE single point of a molecule in our DFT code, with a search for lower electronic states, 2 runs (1 to 2 atoms): 7 to 10 s each on 8 vCPUs (AMD EPYC).", "HSE06-D3(BJ) single point of a molecule in our DFT code, with a search for lower electronic states, 2 runs (1 to 2 atoms): 9 to 11 s each on 8 vCPUs (AMD EPYC).", "ωB97M-V single point of a molecule in our DFT code, with a search for lower electronic states, 2 runs (1 to 2 atoms): 29 to 31 s each on 8 vCPUs (AMD EPYC).", "rev-vdW-DF2 single points on 4 structures in our DFT code, with a search for lower electronic states (132 atoms): 258 s on 16 vCPUs (AMD EPYC).", "RPBE single points on 4 structures in our DFT code, with a search for lower electronic states (132 atoms): 194 s on 16 vCPUs (AMD EPYC).", "HSE06-D3(BJ) single points on 4 structures in our DFT code, with a search for lower electronic states (132 atoms): 51 s on one H200.", "ωB97M-V single points on 4 structures in our DFT code, with a search for lower electronic states (132 atoms): 311 s on one H200.", "r²SCAN+rVV10 force constants by finite differences in our DFT code, 5 runs (130 to 132 atoms): 269 to 597 s each on 16 vCPUs (AMD EPYC).", "r²SCAN+rVV10 force constants by finite differences in our DFT code, 2 runs (1 to 2 atoms): 24 to 34 s each on 8 vCPUs (AMD EPYC).", "single points of a molecule or a capped cluster in HSE06-D3(BJ), ωB97M-V, r²SCAN+rVV10, in a triple-zeta basis, in our DFT code, 7 runs (1 to 8 atoms): 3 to 8 s each on 8 vCPUs (AMD EPYC, Intel Xeon).", "CCSD(T) of a molecule or a capped cluster in a triple-zeta basis, with MP2 in a quadruple-zeta one, in our DFT code, 7 runs (1 to 8 atoms): 2 to 18 s each on 8 vCPUs (AMD EPYC, Intel Xeon)."]}